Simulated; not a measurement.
{"formula": "C6H6CaCl2N2O", "space_group": "Pc", "property": "effective masses", "method": {"name": "r²SCAN+rVV10 without spin–orbit coupling or phonons, as the bare bands' conductivity masses, averaged over each edge's carriers at 300 K", "program": "The DFT code and BoltzTraP2 26.3.1"}, "notes": ["A carrier's mass is the harmonic mean over directions.", "The distance to the next band is the least at one k-point, among the states within 0.1 eV of the edge.", "Values are capped at 50 mₑ. A heavier mass is only rough, and the interpolation's noise can make it far too light.", "Coordinates of k are in the reciprocal axes of the conventional cell.", "The remaining notes are on the crystal's structure and ground state.", "The gap in r²SCAN+rVV10 is typically 20 to 30% too narrow, by our tests."], "caution": "Some of these results are doubtful; see the notes after them.", "values": {"electron_mass_mₑ": 3.0, "electron_masses_by_direction_mₑ": {"at 2° from the normal to the ab plane": 1.6, "at 2° from a": 3.3, "along b": 12}, "electron_mass_within_layers_mₑ": 2.2, "electron_density_of_states_mass_mₑ": 3.1, "effective_density_of_conduction_states_at_300_K_per_cm3": 1.3e+20, "conduction_bottom_at": "zone-boundary point k = (0.5, 0.5, 0)", "distance_to_the_next_conduction_band_eV": 0.03, "hole_mass_mₑ": 11, "hole_masses_by_direction_mₑ": {"at 12° from c": 5.2, "at 12° from the normal to the bc plane": 15, "along b": "over 50"}, "hole_mass_within_layers_mₑ": 7.8, "hole_density_of_states_mass_mₑ": 12, "effective_density_of_valence_states_at_300_K_per_cm3": 1e+21, "valence_top_at": "zone-boundary point k = (0, 0.5, 0)", "distance_to_the_next_valence_band_eV": 0.0}, "structure": {"cell": {"a": 3.883, "b": 8.152, "c": 14.905, "beta": 98.07}, "sites": [["Ca", "2a", 0.004, 0.073, -0.0036], ["C", "2a", -0.0424, 0.4516, 0.3148], ["C", "2a", 0.0192, 0.2203, 0.7849], ["C", "2a", 0.0512, 0.4973, 0.7328], ["C", "2a", 0.0762, 0.3296, 0.7166], ["C", "2a", 0.152, 0.2593, 0.6295], ["C", "2a", 0.9078, 0.4307, 0.8789], ["O", "2a", 0.0848, 0.1125, 0.6121], ["N", "2a", 0.2874, 0.3566, 0.5717], ["N", "2a", 0.9439, 0.2692, 0.8654], ["H", "2a", 0.0411, 0.0894, 0.7742], ["H", "2a", 0.0942, 0.4123, 0.1823], ["H", "2a", 0.3587, 0.4747, 0.5855], ["H", "2a", 0.3495, 0.304, 0.5141], ["H", "2a", 0.8371, 0.4655, 0.9442], ["H", "2a", 0.9245, 0.3229, 0.3291], ["Cl", "2a", 0.4656, 0.1037, 0.4114], ["Cl", "2a", 0.5446, 0.2603, 0.0727]], "relaxed_in": "r²SCAN+rVV10", "starting_structure": "a measured one from the Crystallography Open Database"}, "ground_state": {"method": "r²SCAN+rVV10", "program": "dft", "energy_above_hull_meV_per_atom": 167, "magnetic_order": "none"}, "notes_on_the_results": {"notes": ["Holes, whose edge lies at the zone-boundary point k = (0, 0.5, 0): 5.21 mₑ at 12° from c, 15.3 at 12° from the normal to the bc plane and 65 along b, with a harmonic mean of 11.0. Within the layers the mass runs from 5.21 mₑ at 12° from c to 15.3 at 12° from the normal to the bc plane, with a harmonic mean of 7.77. Their density-of-states mass, with all bands and valleys, is 11.9 mₑ. At the edge's own wavevector, the next band lies 0.04 eV lower. Among the states within 0.1 eV of the edge, that vertical distance falls to zero."], "on_the_method": {"known_error": "We have no test on bands as narrow as its electrons' and holes', whose masses depend strongly on the functional, and whose real carriers often hop as small polarons."}}, "run_times": {"this_property": ["r²SCAN+rVV10 single point with band energies, 6 runs (36 atoms, 20 k-points): from 22 s (bands at 44 k-points) to 71 s (bands at 320 k-points) on 16 vCPUs (AMD EPYC), summing to 4.6 min.", "BoltzTraP2, band interpolation and Boltzmann transport (36 atoms, 12 bands, 562 irreducible k-points): 19 s on 4 vCPUs (AMD EPYC).", "Together these used 75 vCPU-minutes."]}}